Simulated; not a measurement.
{"formula": "C17H15ClO", "space_group": "P-1", "property": "relaxed structure and formation energy", "method": {"name": "r²SCAN+rVV10", "program": "dft", "known_error": "On molecular and organic crystals with hydrogen in our tests, none with a Hubbard U, it put 14 formation energies 0.1 eV per atom below their measured enthalpies, and made volumes 5% too small, on average. Its competing phases and elements may have used any of our builds. Put on one zero, their energies agreed within 0.13 meV per atom in nine of ten, but about one magnetic run in fifty ended in another state."}, "notes": ["The hull is built from a list of measured and predicted phases of these elements, in the same method. Most of those were relaxed by a learned potential and then loosely by DFT, which in a few left the potential's cell as it was.", "The formation energy leaves out zero-point energy, which matters with so much hydrogen.", "The cohesive energy is relative to free atoms, and not to free molecules.", "An organic compound can lie far above the hull and still keep, since its bonds change only over high barriers.", "The groups are judged by their atoms' distances, and leave out bonds to metals.", "A label such as C1 counts that element's sites, in the structure's order.", "The formation energy is relative to graphite, H₂ molecules, O₂ molecules and Cl₂ molecules.", "Our list of phases has no other structure of this formula, so none was compared.", "In a crystal of molecules, the gap in r²SCAN+rVV10 was typically 35 to 45% narrower than by G₀W₀ in our tests."], "structure": {"cell": {"a": 5.825, "b": 7.41, "c": 15.331, "alpha": 99.82, "beta": 99.15, "gamma": 96.08}, "sites": [["C", "2i", 0.0007, 0.1815, 0.1292], ["C", "2i", 0.0348, 0.2194, 0.0395], ["C", "2i", 0.0391, 0.8931, 0.7028], ["C", "2i", 0.1536, 0.7332, 0.1069], ["C", "2i", 0.1682, 0.7423, 0.0208], ["C", "2i", 0.1792, 0.1782, 0.2827], ["C", "2i", 0.1722, 0.4619, 0.6196], ["C", "2i", 0.1974, 0.2133, 0.198], ["C", "2i", 0.2168, 0.8888, 0.854], ["C", "2i", 0.2369, 0.9283, 0.77], ["C", "2i", 0.3012, 0.7176, 0.264], ["C", "2i", 0.3101, 0.4328, 0.7798], ["C", "2i", 0.3307, 0.6871, 0.1738], ["C", "2i", 0.3416, 0.4043, 0.6902], ["C", "2i", 0.4278, 0.7156, 0.4281], ["C", "2i", 0.4625, 0.6763, 0.3323], ["C", "2i", 0.4687, 0.3872, 0.8471], ["H", "2i", -0.0091, 0.7646, 0.1287], ["H", "2i", 0.0209, 0.5071, 0.6463], ["H", "2i", 0.1105, 0.3501, 0.5613], ["H", "2i", 0.1474, 0.7767, 0.2808], ["H", "2i", 0.1579, 0.4941, 0.7966], ["H", "2i", 0.2552, 0.5771, 0.5941], ["H", "2i", 0.3306, 0.2048, 0.3366], ["H", "2i", 0.3944, 0.5876, 0.4535], ["H", "2i", 0.3281, 0.7218, -0.0052], ["H", "2i", 0.3646, 0.2684, 0.1841], ["H", "2i", 0.3715, 0.9168, 0.9066], ["H", "2i", 0.4031, 0.987, 0.7568], ["H", "2i", 0.416, 0.203, 0.5278], ["H", "2i", 0.2796, 0.7918, 0.4348], ["H", "2i", 0.4378, 0.4098, 0.9158], ["O", "2i", 0.2312, 0.2199, 0.019], ["Cl", "2i", 0.0661, 0.939, 0.5971]], "relaxed_in": "r²SCAN+rVV10", "before_relaxation": {"source": "a measured one from the Crystallography Open Database", "space_group": "P-1", "cell": {"a": 5.962, "b": 7.737, "c": 15.513, "alpha": 98.3, "beta": 99.96, "gamma": 95.23}, "sites": [["C", "2i", 0.0022, 0.1867, 0.1295], ["C", "2i", 0.0361, 0.2236, 0.0401], ["C", "2i", 0.0394, 0.8865, 0.7047], ["C", "2i", 0.1543, 0.7354, 0.1067], ["C", "2i", 0.1647, 0.7382, 0.0218], ["C", "2i", 0.1707, 0.1869, 0.2827], ["C", "2i", 0.1709, 0.4517, 0.6174], ["C", "2i", 0.1902, 0.2216, 0.1993], ["C", "2i", 0.2072, 0.8857, 0.8555], ["C", "2i", 0.2286, 0.9248, 0.7727], ["C", "2i", 0.3097, 0.7253, 0.2637], ["C", "2i", 0.3175, 0.429, 0.7769], ["C", "2i", 0.3326, 0.6916, 0.1751], ["C", "2i", 0.3421, 0.3969, 0.6885], ["C", "2i", 0.4398, 0.73, 0.4272], ["C", "2i", 0.4693, 0.6859, 0.3324], ["C", "2i", 0.4739, 0.3849, 0.8446], ["H", "2i", 0.0194, 0.7644, 0.1245], ["H", "2i", 0.0552, 0.5063, 0.6438], ["H", "2i", 0.1006, 0.3501, 0.575], ["H", "2i", 0.1822, 0.7763, 0.2774], ["H", "2i", 0.1916, 0.4819, 0.7908], ["H", "2i", 0.2475, 0.5338, 0.5881], ["H", "2i", 0.2959, 0.2123, 0.3293], ["H", "2i", 0.2977, 0.6697, 0.4343], ["H", "2i", 0.2987, 0.7161, 0.0013], ["H", "2i", 0.3309, 0.2689, 0.1895], ["H", "2i", 0.334, 0.9081, 0.9015], ["H", "2i", 0.3675, 0.9759, 0.763], ["H", "2i", 0.4353, 0.3062, 0.5343], ["H", "2i", 0.4381, 0.8546, 0.4422], ["H", "2i", 0.451, 0.4058, 0.9028], ["O", "2i", 0.2265, 0.2225, 0.0209], ["Cl", "2i", 0.0665, 0.932, 0.5998]]}}, "values": {"formation_energy_eV_per_atom": -0.086, "energy_above_hull_meV_per_atom": 170, "cohesive_energy_eV_per_atom": 5.09, "band_gap_eV": 2.19, "gap_is_direct": false, "least_direct_gap_eV": 2.21, "density_g_per_cm3": 1.41, "volume_Å3_per_atom": 9.38, "magnetic_order": "none", "covalent_groups_of_non_metals_per_formula_unit": {"C17H15ClO": 1}, "dimensions_of_bonding": 0, "is_polar": false, "nearest_neighbours_Å": {"C–H": 1.08, "C–O": 1.23, "C–C": 1.35, "C–Cl": 1.74}, "neighbours": {"C1, C13, C14 and C16": "3 C at 1.39 to 1.50 Å", "C2": "1 O at 1.23 Å and 2 C at 1.46 and 1.49 Å", "C3": "2 C at 1.39 Å (122° apart) and 1 Cl at 1.74 Å", "C4, C5, C6, C8, C9, C10, C11, C12 and C17": "1 H at 1.08 to 1.09 Å and 2 C at 1.35 to 1.46 Å (C–C–C 118 to 127°)", "C7 and C15": "3 H at 1.09 to 1.10 Å and 1 C at 1.50 Å", "H1, H2, H3, H4, H5, H6, H7, H8, H9, H10, H11, H12, H13, H14 and H15": "1 C at 1.08 to 1.10 Å", "O": "1 C at 1.23 Å", "Cl": "1 C at 1.74 Å"}, "lowest_mixture_of_other_formulas": [{"formula": "CH4", "space_group": "I-43m", "share_of_atoms": 0.441, "formation_energy_eV_per_atom": -0.258, "structure_is_from": "the Materials Project"}, {"formula": "C", "share_of_atoms": 0.412}, {"formula": "(H3O)Cl", "space_group": "R3m", "share_of_atoms": 0.147, "formation_energy_eV_per_atom": -0.969, "structure_is_from": "the Materials Project"}], "energy_above_that_mixture_meV_per_atom": 170}, "measured": ["The calculation began from the structure of COD 2227478 (Guo, Acta Crystallographica E, 2010, doi:10.1107/S1600536810031880)."], "notes_on_the_results": {"notes": ["DFT reaches this structure both by itself and after a learned potential has taken the relaxation's first steps. No distortion of lower symmetry was looked for, except any that an order of spins or orbitals brings, so the crystal may be unstable against one.", "Its volume ends 8% smaller than in the measured structure from which it began. The calculation leaves out thermal and zero-point expansion.", "The strongest bonds, judged by their lengths, form separate C₁₇H₁₅OCl groups, and the shortest contact between those is H–H at 2.38 Å. Between atoms other than H it is C–O at 3.19 Å.", "No moments survive from a start with parallel spins.", "The band gap is indirect, from the zone-boundary point k = (0, 0.5, 0) to the zone-boundary point k = (−0.5, 0.5, 0.5). The least direct gap lies at a point near k = (−0.27, 0.48, 0.36). Here k is in the reciprocal axes of the conventional cell."]}, "run_times": {"relaxation_and_ground_state": ["The learned potential PET-MAD, first guess at the structure, which DFT may not use (68 atoms): 54 s on 4 vCPUs (Intel Xeon).", "r²SCAN+rVV10 single point, 2 runs (68 atoms, 16 k-points, spin-polarised): 13 to 27 s each on 16 vCPUs.", "r²SCAN+rVV10 relaxation, 4 runs (68 atoms): from 11 s (18 k-points, 2 steps) to 40 s (16 k-points, 12 steps) on 16 vCPUs (AMD EPYC), summing to 1.7 min.", "r²SCAN+rVV10 single point with band energies, 3 runs (68 atoms, 18 k-points): from 9 s (bands at 15 k-points) to 19 s (bands at 53 k-points) on 16 vCPUs (AMD EPYC), summing to 41 s.", "Together these used 52 vCPU-minutes."]}}